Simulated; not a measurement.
{"formula": "CsAg2SbCl6", "space_group": "R3", "property": "orbital make-up of the electronic states", "method": {"name": "r²SCAN+rVV10, with Löwdin's projections of the states", "program": "our DFT code", "known_error": "In our tests on 61 crystals, our DFT code and VASP agreed within 0.05 eV on a centre and 1 point on a share nine times in ten, but another choice of orbitals often changes a share by 10 to 60% of itself, and typically moves a centre by 0.1 eV, or by 0.3 for an early metal's d and 0.7 for a metal's p."}, "notes": ["Our DFT code projects the states on free atoms' orbitals, made orthogonal by Löwdin's method, and our own script averages over energy, so counts and shares are approximate.", "A shell's centre is the mean energy of the middle 80% of its filled states, over all its element's atoms, and its marks are the means around their 10% and 90% points. Its count includes its share of the bonds, so a formally empty shell has one too.", "Energies are from the valence-band top, and states are counted down to −12 eV, or −17 for Cs 5p, Sb 5s, Sb 5p and Cl 3p. A shell may have gaps between its marks, so its centre is a mean and needn't be a level. Weight in a distant band can pull a mark far out, and the centre too.", "The shares of the highest filled and the lowest empty state are means over any states that are degenerate with them. Those within 0.3 eV can differ, since a flatter band nearby can outweigh that state.", "The rest of the states lies in shells that aren't named, such as most elements' outer s, or in no orbital, as between the atoms. At the lowest empty state it is so large that the named shells are a poor description. Most metals' empty p shells aren't projected on, so their neighbours' counts and shares take in part of that weight.", "The empty d shell of Cs isn't projected on, so the other atoms' shares take in part of that weight.", "These states are calculated without spin–orbit coupling, which would split Cs 5p and Sb 5p.", "The remaining notes are on the crystal's structure and ground state.", "r²SCAN+rVV10 puts Cu's and Ag's filled d levels too high, so such a compound's gap is typically 1 to 2 eV too narrow, and can close.", "With spin–orbit coupling a gap in r²SCAN+rVV10 is usually too narrow, so it needn't be nearer the real one than the gap without."], "values": {"filled_shells": {"Cs 5p": {"electrons_per_atom": 6.0, "centre_eV": -7.34, "lower_mark_eV": -7.4, "upper_mark_eV": -6.9}, "Ag 4d": {"electrons_per_atom": 9.9, "centre_eV": -1.94, "lower_mark_eV": -3.6, "upper_mark_eV": -0.6}, "Sb 5s": {"electrons_per_atom": 1.9, "centre_eV": -7.76, "lower_mark_eV": -12.2, "upper_mark_eV": -0.9}, "Sb 5p": {"electrons_per_atom": 1.9, "centre_eV": null, "lower_mark_eV": null, "upper_mark_eV": -2.7}, "Cl 3p": {"electrons_per_atom": 5.5, "centre_eV": -2.9, "lower_mark_eV": -4.6, "upper_mark_eV": -1.0}}, "shares_within_0.3_eV_of_the_valence_band_top_percent": {"Cl 3p": 50, "Ag 4d": 47, "Sb 5s": 2, "the rest": 1}, "shares_within_0.3_eV_of_the_conduction_band_bottom_percent": {"Sb 5p": 56, "Cl 3p": 23, "the rest": 20}, "shares_of_the_highest_filled_state_percent": {"Cl 3p": 51, "Ag 4d": 48, "the rest": 1}, "shares_of_the_lowest_empty_state_percent": {"Sb 5p": 28, "Cl 3p": 15, "Sb 5s": 4, "the rest": 53}}, "structure": {"cell": {"a": 7.142, "c": 19.058}, "sites": [["Cs", "3a", 0, 0, 0], ["Ag", "3a", 0, 0, 0.2088], ["Ag", "3a", 0, 0, 0.7458], ["Sb", "3a", 0, 0, 0.5496], ["Cl", "9b", 0.0078, 0.3474, 0.4779], ["Cl", "9b", 0.1368, 0.7876, 0.3024]], "relaxed_in": "r²SCAN+rVV10", "starting_structure": "a calculated one from the Alexandria database"}, "ground_state": {"method": "r²SCAN+rVV10", "program": "our DFT code", "energy_above_hull_meV_per_atom": 57, "magnetic_order": "none"}, "notes_on_the_results": {"notes": ["Part of Sb 5p lies far down, among the s bands, which pull its lower mark down to −15.2 eV, and can pull its centre too, which comes out at −5.56 eV, so neither is given as a value.", "The highest energy at which Cs 5p holds most of the states is −7.25 eV, and the next band begins 2.15 eV above that."]}, "run_times": {"this_property": ["Our DFT code, r²SCAN+rVV10 single point with density of states (10 atoms, 5×5×5 k-mesh, 10×10×10 k-mesh for the density of states): 55 s on 16 vCPUs (Intel Xeon)."]}}